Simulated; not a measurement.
{"formula": "Sc2Se", "space_group": "Pnma", "property": "magnetic ordering temperature, exchange couplings and magnons", "method": {"name": "r²SCAN linear response, with a classical Monte Carlo", "program": "The DFT code and UppASD 6.0.2"}, "notes": ["The spins are turned slightly, with all the electrons free to relax, and the energy is mapped on E = −Σ J e·e over pairs of unit vectors, so a positive J favours parallel spins.", "The response is on a k-mesh of 500 points, with 132 empty bands and a smearing of 0.1 eV.", "The model leaves out anisotropy, which can hold a collinear order against a small gain.", "The Curie–Weiss temperature is much rougher than an ordering temperature, and can have the wrong sign where couplings compete.", "A coupling's neighbours are the number of such pairs that an atom of its first site has, on average.", "An element's sites are numbered as they come in the structure."], "caution": "Some of these results are doubtful; see the notes after them.", "values": {"curie_temperature_K": null, "mean_field_temperature_K": null, "curie_weiss_temperature_K": 52, "model_keeps_the_order": false, "magnon_bandwidth_meV": null, "mean_spins_with_what_they_induce_μB": {"Sc1": 0.29, "Sc2": 0.28}, "chief_couplings": [{"pair": "Sc2–Sc2", "distance_Å": 3.13, "neighbours": 2, "J_meV": 2.8}, {"pair": "Sc2–Sc2", "distance_Å": 3.57, "neighbours": 2, "J_meV": -1.6}, {"pair": "Sc1–Sc2", "distance_Å": 3.19, "neighbours": 1, "J_meV": 10.1}, {"pair": "Sc1–Sc2", "distance_Å": 3.3, "neighbours": 2, "J_meV": 2.9}, {"pair": "Sc1–Sc2", "distance_Å": 3.34, "neighbours": 2, "J_meV": -0.44}, {"pair": "Sc1–Sc2", "distance_Å": 5.35, "neighbours": 1, "J_meV": -1.9}, {"pair": "Sc1–Sc1", "distance_Å": 3.57, "neighbours": 2, "J_meV": -0.5}, {"pair": "Sc1–Sc1", "distance_Å": 7.28, "neighbours": 2, "J_meV": -1.3}]}, "structure": {"cell": {"a": 7.28, "b": 3.571, "c": 9.453}, "sites": [["Sc", "4c", 0.0106, 0.25, 0.174], ["Sc", "4c", 0.3365, 0.25, 0.9484], ["Se", "4c", 0.1934, 0.25, 0.6707]], "relaxed_in": "r²SCAN", "starting_structure": "a calculated one from the Alexandria database"}, "ground_state": {"method": "r²SCAN", "program": "dft", "energy_above_hull_meV_per_atom": 89, "magnetic_order": "ferromagnetic", "kind_of_order_is_decided_in_this_method": false}, "notes_on_the_results": {"notes": ["No d or f shell in it has a moment of over 0.25 μB, so the model takes the atoms with the largest moments for its spins. Such moments needn't act as rigid spins, so its temperatures may be far off.", "In this calculation it is a metal.", "All of one atom's couplings add up to: Sc1 +11.1, Sc2 +16.0 meV. The model fades them out between 7 and 14 Å, and each sum is of the faded ones, though the chief couplings are given whole.", "Cooled in UppASD, the model ends in a spiral with a period of about 7.3 Å, 3.6 meV per spin below this order. That gain is 34.5% of the cooled state's energy. In that state the Sc2–Sc2 pairs at 3.13 Å that are parallel in this order have a mean cosine of −0.38, and the Sc1–Sc2 pairs at 5.35 Å that are parallel in this order have a mean cosine of −1.00.", "In a classical Monte Carlo (UppASD) the cooled state orders at 41 K, against 80 K in mean field. Since that state isn't the collinear order that was calculated, neither of its temperatures is given as a value. Couplings from small turns may not hold so far from the calculated order, so they suggest only that turning some spins would lower it. Moments this small change their size as they turn, which the model leaves out, so the temperatures may be wrong by a factor of two or more.", "The remaining notes are on the crystal's structure and ground state.", "Another structure of this formula, one built by analogy with a form of Sc₂Te, in space group Pnma too but with its atoms arranged differently, lies 63 meV per atom below the crystal.", "The magnetic order is undecided, since the lowest states are too close to rank with confidence. DFT often gives a metal weak moments that the real one lacks, so this one's may not be real."]}, "run_times": {"this_property": ["r²SCAN single point (12 atoms, 60 k-points, spin-polarised, light settings): 33 s on 4 vCPUs (AMD EPYC).", "r²SCAN single point with exchange couplings (12 atoms, 500 k-points, spin-polarised): 2.3 h on 16 vCPUs (AMD EPYC).", "UppASD, classical Heisenberg Monte Carlo temperature scan with the model's ground state (8 spins and 1,492 couplings per cell, supercells of some thousands of spins): 79 s on 16 vCPUs (AMD EPYC).", "Together these used 38 vCPU-hours."]}}